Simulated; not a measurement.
{"material": "amorphous In₄₆Al₃₅Sn₁₁Zn₈ oxide", "nominal_atomic_percent": {"Al": 13.92, "In": 18.29, "O": 60.24, "Sn": 4.37, "Zn": 3.18}, "how_its_cells_were_made": "The learned potential PET-MAD-S 1.6 cooled 6 melts of about 99 atoms (starting temperature 3400 to 3700 K) at 76 to 82 K/ps, with its pressure corrected to DFT's, to 45% of their starting temperature, and then to 300 K in a few ps. VASP, in r²SCAN+rVV10 without spin, then relaxed each glass's atoms and volume at 0 K. Springs kept the hot anions from pairing. So fast a quench leaves more disorder than a real glass has, and the composition may really crystallise or unmix.", "cell": "Number 6 of 6. One cell's values scatter about the glass's.", "atoms_in_the_cell": {"Al": 14, "In": 18, "O": 59, "Sn": 4, "Zn": 3}, "structure": {"method": "A learned potential's quench, last relaxed in r²SCAN+rVV10 by our DFT code.", "cubic_cell_side_angstrom": 10.695, "positions_angstrom": {"Al": [[7.3, 3.85, 3.93], [7.73, 8.09, 5.93], [2.37, 2.57, 1.46], [8.04, 8.7, 2.88], [5.39, 8.8, 8.17], [3.38, 9.33, 5.87], [8.93, 2.19, 8.13], [1.52, 9.41, 8.38], [7.72, 0.96, 4.48], [10.19, 2.77, 5.28], [7.93, 5.76, 1.91], [10.24, 3.65, 2.42], [6.94, 7.89, 10.62], [5.18, 1.56, 4.45]], "In": [[9.8, 7.08, 9.3], [7.78, 4.2, 10.22], [4.84, 4.91, 1.5], [4.44, 4.39, 9.05], [10.67, 0.32, 2.59], [8.67, 1.26, 0.56], [0.92, 4.27, 7.31], [9.91, 5.99, 4.66], [5.95, 1.36, 7.67], [1.25, 5.02, 10.48], [2.16, 4.84, 3.88], [5.08, 7.26, 3.87], [4.62, 4.36, 6.08], [2.18, 1.57, 4.57], [5.97, 10.57, 1.79], [3.58, 7.8, 0.27], [2.94, 9.88, 2.69], [2.57, 6.95, 7.55]], "O": [[2.09, 0.32, 8.74], [4.29, 8.2, 6.92], [9.46, 1.96, 2.35], [8.85, 4.36, 1.44], [7.82, 0.73, 8.2], [10.61, 0.39, 0.37], [3.97, 2.79, 4.8], [6.67, 4.13, 5.53], [3.3, 5.56, 10.48], [10.57, 8.89, 8.54], [0.45, 5.42, 2.76], [6.74, 0.99, 0.29], [9.14, 9.17, 6.12], [3.93, 5.71, 4.63], [3.24, 3.85, 2.28], [9.09, 4.04, 4.14], [1.21, 2.36, 6.29], [9.52, 3.5, 6.86], [6.71, 2.24, 3.61], [5.73, 3.92, 10.62], [4.35, 2.68, 7.75], [8.29, 8.57, 9.67], [7.32, 6.25, 0.37], [2.55, 8.27, 9.21], [6.94, 8.08, 4.35], [9.72, 9.18, 2.25], [6.58, 5.08, 2.87], [4.61, 0.49, 3.21], [9.26, 1.32, 5.12], [7.64, 10.41, 3.27], [0.33, 7.66, 4.22], [6.89, 8.67, 1.51], [10.25, 0.93, 8.22], [7.3, 3.13, 8.19], [1.8, 8.88, 6.67], [4.58, 6.9, 1.91], [3.67, 8.72, 4.27], [5.74, 5.4, 7.66], [1.31, 3.38, 9.09], [0.82, 3.36, 1.06], [3.45, 0.38, 5.9], [1.16, 10.39, 4.21], [2.05, 1.15, 2.43], [10.68, 6.59, 0.41], [5.43, 7.94, 9.72], [0.69, 3.07, 3.88], [6.32, 0.88, 5.65], [6.96, 8.76, 7.35], [3.07, 4.98, 7.44], [9.29, 2.7, 9.84], [4.11, 9.83, 0.87], [0.99, 5.36, 5.59], [8.41, 6.44, 6.1], [4.94, 10.47, 8.57], [1.94, 8.31, 1.68], [8.62, 5.47, 8.77], [2.83, 1.89, 10.63], [8.79, 6.95, 2.84], [0.8, 6.05, 8.51]], "Sn": [[0.19, 7.49, 2.21], [8.85, 9.8, 8.07], [0.79, 1.6, 9.76], [7.63, 4.85, 7.15]], "Zn": [[3.81, 0.33, 10.04], [2.78, 1.55, 7.35], [0.23, 9.18, 5.38]]}}, "density": {"method": "The volume that VASP's r²SCAN+rVV10 gave after the learned potential's quench.", "known_error": "It was 4% from the measured density (root mean square) in 45 oxide glasses and dense films.", "g_per_cm3": 5.51}, "thermal_conductivity": {"method": "Calculated by the harmonic theory of Allen and Feldman, in r²SCAN+rVV10 without spin, by our plane-wave PAW DFT code. That relaxed the cell's atoms again at its volume, to 0.003 eV/Å, and found its force constants by perturbation theory, at 500 eV and Γ. They were interpolated to 4×4×4 wavevectors, with the long-ranged forces of the Born charges. A mode's diffusivity sums its couplings to the others by the heat flux, and we gave that sum's delta function a Gaussian's standard deviation of 1.2 meV, which is four spacings of the lower half of the modes. The modes have Bose–Einstein statistics, and the structure is frozen at every temperature. Anharmonicity, the long free paths of sound waves, any electrons' heat and a film's interfaces are left out.", "known_error": "It usually reads low, and it failed its check on films. For about 55 bulk oxide glasses at room temperature, it gave a median 0.8 of the measured value, and 0.65 to 1.1 for eight in ten. About a quarter of those were measured as diffusivities, which we multiplied by our own heat capacities. For 19 oxide and nitride films the median was 0.8 too, but that range was 0.5 to 1.6, and it predicted the changes between one laboratory's films no better than assuming none. In–Zn and In–Ga–Zn oxides read 0.45 to 0.75, and no oxide of Hf or Zr could be checked. Other temperatures are nearly unchecked, and the cold values can be much lower still, as Si₃N₄'s was at 100 K.", "at_300_k_w_per_m_k": 0.785, "along_x_y_and_z_at_300_k_w_per_m_k": [0.766, 0.769, 0.819], "by_temperature_w_per_m_k": {"100 K": 0.409, "150 K": 0.555, "200 K": 0.659, "250 K": 0.732, "300 K": 0.785, "400 K": 0.85, "500 K": 0.886, "600 K": 0.908}}, "dielectric_response": {"method": "Perturbation theory in r²SCAN+rVV10 by our DFT code, on a shifted 2×2×2 mesh, with the ions' part from the harmonic modes at Γ. One soft mode can dominate that part in a cell.", "known_error": "These weren't themselves checked against measurements. In 356 oxide cells both constants were a median 2% above those of a method in VASP, whose static constant erred by about 25% against measured oxides. That one was 1.6 to 1.8 times too high for five of nine films with much La or Zr, and only 0.4 to 0.6 of the four highest measured constants, those of Nb₂O₅, SrTa₂O₆, LaLuO₃ and a bismuth borate.", "electronic_dielectric_constant": 3.75, "static_dielectric_constant": 12.4, "mean_born_charges_e": {"Al": 2.79, "In": 3.17, "O": -2.01, "Sn": 4.0, "Zn": 2.17}}, "run_times": ["r²SCAN+rVV10 relaxation, perturbation theory with a field and Allen–Feldman sums in our DFT code (98 atoms): 490 s on 16 vCPUs (AMD EPYC)."]}